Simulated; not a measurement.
{"formula": "Sr2Pt5Cu5", "space_group": "Pmmm", "property": "Bader charges", "method": {"name": "r²SCAN, with Bader's analysis of the density", "program": "our DFT code", "known_error": "In our tests on over 100 crystals, our DFT code's and VASP's mean charges of an element differed by 0.01 e in the median, and by about 0.3 e at most, in perchlorates, where our DFT code's match a calculation with all the electrons."}, "notes": ["Sites are numbered by element in the order of the structure's list, and are given only where an element's atoms differ by 0.05 e or more.", "A Bader charge is not an oxidation state: in a salt it's usually smaller, and in an alloy it also counts how the atoms share the space.", "Our own script averages the atoms' charges, and gives any maximum of the density on a bond between two like atoms of a non-metal or metalloid to those atoms.", "Electrons between the atoms, as in an electride, count as an atom's unless the density has a maximum there.", "The values leave out spin–orbit coupling."], "structure": {"cell": {"a": 4.079, "b": 5.48, "c": 9.139}, "sites": [["Sr", "1a", 0, 0, 0], ["Sr", "1g", 0, 0.5, 0.5], ["Pt", "1d", 0.5, 0, 0.5], ["Pt", "4v", 0.5, 0.2523, 0.2432], ["Cu", "1f", 0.5, 0.5, 0], ["Cu", "2q", 0, 0, 0.331], ["Cu", "2r", 0, 0.5, 0.158]], "relaxed_in": "r²SCAN", "starting_structure": "a calculated one from the Alexandria database"}, "values": {"mean_charges_e": {"Sr": 1.45, "Pt": -0.7, "Cu": 0.12}, "charges_of_unlike_sites_e": {"Pt1": -0.62, "Pt2": -0.72, "Cu1": 0.07, "Cu2": 0.19, "Cu3": 0.09}, "mean_basin_volumes_Å3": {"Sr": 17.1, "Pt": 21.3, "Cu": 12.7}}, "ground_state": {"method": "r²SCAN", "program": "our DFT code", "energy_above_hull_meV_per_atom": 0, "magnetic_order": "none"}, "run_times": {"this_property": ["Our DFT code, r²SCAN single point with Bader charges (12 atoms, 432 k-points): 76 s on 4 vCPUs (Intel Xeon)."]}}